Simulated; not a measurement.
{"formula": "Zr3FeAl3Sn2", "space_group": "P-62m", "property": "magnetic moments under pressure", "method": {"name": "r²SCAN, from cells of slightly less and more volume with the shape and atoms relaxed, at 0 K", "program": "dft", "known_error": "In our tests of r²SCAN on three strongly magnetic metals, the net moment's fall with pressure was within 12% of the measured one in two of them, but three times too small in YFe₂, and in 29 crystals whose d ln m/d ln V was 1 or more, another meta-GGA found no magnetic order in half, and typically differed by a factor of two in the rest."}, "notes": ["The values leave out spin–orbit coupling.", "The remaining notes are on the crystal's structure and ground state.", "r²SCAN puts the magnetic metals Cr, Fe and Co too low in energy beside many of their compounds, so one that has been made can seem unstable, most of all where that element is among its competing phases.", "r²SCAN can give a metal moments that are too large, or that the real one lacks, and can choose the wrong order."], "values": {"log_moment_slope_with_log_volume": 3.09, "hydrostatic_bulk_modulus_GPa": 108}, "structure": {"cell": {"a": 7.003, "c": 4.036}, "sites": [["Zr", "3f", 0.37, 0, 0], ["Fe", "1a", 0, 0, 0], ["Al", "3g", 0.7762, 0, 0.5], ["Sn", "2d", "1/3", "2/3", 0.5]], "relaxed_in": "r²SCAN", "starting_structure": "a calculated one from the Alexandria database"}, "ground_state": {"method": "r²SCAN", "program": "dft", "energy_above_hull_meV_per_atom": 94, "magnetic_order": "antiferromagnetic"}, "notes_on_the_results": {"notes": ["With 2% less and more volume (steps of 0.02 in ln V), and the shape and atoms relaxed, in the same magnetic order, the pressure changes by +2.25 and −2.05 GPa, which is a bulk modulus of 108 GPa. Each 1% of volume changes a by 0.36% and c by 0.28%.", "The integral of the spin density's size, which is 0.25 μB per atom, changes by −6.38% when squeezed and by +5.96% when stretched, so d ln m/d ln V is 3.09."]}, "run_times": {"this_property": ["r²SCAN relaxation in a fixed cell, 5 runs (18 atoms, 294 k-points, spin-polarised): from 39 s (2 steps) to 73 s (4 steps) on 16 vCPUs (Intel Xeon), summing to 4.2 min."]}}